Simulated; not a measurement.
{"formula": "Pu(IO3)4", "space_group": "P4_2/n", "property": "band gap", "method": {"name": "HSE06, without phonons or spin–orbit coupling", "program": "dft", "known_error": "We have no test on such magnets, and in our tests on four magnetic dioxides of actinides HSE06 missed the measured gap by 0.3 eV on average."}, "notes": ["The least direct gap is taken within one spin.", "Spin–orbit coupling, which is left out, splits a partly filled f shell, and may change this gap markedly.", "The remaining notes are on the crystal's structure and ground state.", "A partly filled 5f shell has several states in r²SCAN, and a calculation can end in one that is up to 0.1 eV per atom above the lowest, with another gap and another ranking of the magnetic orders.", "r²SCAN puts the filled 5f levels of plutonium too high and the empty ones too low, so the real gap may be much wider than r²SCAN's, as it was by 1.5 to 2 eV in our tests of three dioxides.", "r²SCAN+rVV10 can choose the wrong magnetic order, or give one to a crystal that really has none."], "caution": "The crystal's structure or ground state is in some doubt; see the notes after the results.", "structure": {"origin_choice": 2, "cell": {"a": 9.728, "c": 5.311}, "sites": [["Pu", "2a", 0.25, 0.25, 0.25], ["I", "8g", 0.0285, 0.7494, 0.2206], ["O", "8g", 0.0581, 0.3353, 0.0415], ["O", "8g", 0.0918, 0.3266, 0.5503], ["O", "8g", 0.1256, 0.8355, 0.7536]], "relaxed_in": "r²SCAN+rVV10", "starting_structure": "a measured one from the Crystallography Open Database"}, "values": {"band_gap_eV": 3.26, "gap_type": "indirect", "valence_top_at": "Γ", "conduction_bottom_at": "Z", "least_direct_gap_eV": 3.3, "least_direct_gap_at": "Γ", "band_gap_with_spin_orbit_eV": null}, "ground_state": {"method": "r²SCAN+rVV10", "program": "dft", "energy_above_hull_meV_per_atom": 0, "band_gap_eV": 1.43, "band_gap_with_spin_orbit_eV": 1.35, "magnetic_order": "ferromagnetic", "kind_of_order_is_decided_in_this_method": false}, "notes_on_the_results": {"notes": ["Both edges belong to the majority spin.", "HSE06 with spin–orbit coupling isn't set up here for magnets. The change that the coupling makes in r²SCAN+rVV10 would leave a gap of 3.18 eV, but what it does to this partly filled shell there needn't hold in HSE06.", "The remaining notes are on the crystal's structure and ground state.", "The ground state's moments on plutonium are the spins alone, without the orbital moments that spin–orbit coupling brings. The real moments on plutonium, and their order, may be quite different, or they may vanish.", "The magnetic order is undecided, since the lowest states are too close to rank with confidence."]}, "run_times": {"this_property": ["HSE06 single point (34 atoms, 16 k-points, spin-polarised): 5.3 min on 16 vCPUs (AMD EPYC).", "HSE06 single point (34 atoms, 16 k-points, spin-polarised): 3.8 min on 32 vCPUs (AMD EPYC).", "PBEsol+U single point, 2 runs (34 atoms, 8 k-points, spin-polarised): 24 to 56 s each on 4 vCPUs (AMD EPYC).", "PBEsol+U search for the lowest filling of the orbitals (34 atoms, 8 k-points, spin-polarised, light settings): 3.7 min on 4 vCPUs (AMD EPYC).", "Together these used 3.8 vCPU-hours."]}}